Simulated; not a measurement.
{"formula": "InF2", "space_group": "C2/m", "property": "band gap", "method": {"name": "HSE06, without phonons or spin–orbit coupling, but for the values that name the coupling", "program": "dft", "known_error": "In our tests on 31 oxides and halides of Zn, Cd, Ga, In, Ge, Sn or Sb, HSE06's gap was nearly always narrower than the measured one, by 0.55 eV on average."}, "notes": ["HSE06's band edges were sought on its k-mesh, at points where the ground state's bands lie at or near their edges, and where its own levels pointed to a narrower gap. So a place that symmetry doesn't fix is usually taken from those bands, and is only rough.", "Coordinates of k are in the reciprocal axes of the conventional cell."], "values": {"band_gap_eV": 3.3, "gap_type": "indirect", "valence_top_at": "near k = (1, 0.38, 0)", "conduction_bottom_at": "zone-boundary point k = (1, 0, 0)", "least_direct_gap_eV": 3.45, "least_direct_gap_at": "zone-boundary point k = (1, 0, 0)", "band_gap_with_spin_orbit_eV": 3.3}, "structure": {"cell": {"a": 9.671, "b": 3.683, "c": 6.024, "beta": 124.11}, "sites": [["In", "4i", 0.1673, 0, 0.1858], ["F", "4i", 0.215, 0, 0.8313], ["F", "4i", 0.3701, 0, 0.5849]], "relaxed_in": "r²SCAN", "starting_structure": "a calculated one from the Alexandria database"}, "ground_state": {"method": "r²SCAN", "program": "dft", "energy_above_hull_meV_per_atom": 0, "band_gap_eV": 2.65, "magnetic_order": "none"}, "notes_on_the_results": {"notes": ["Spin–orbit coupling doesn't change the gap in r²SCAN on this structure, and so is taken not to change HSE06's."]}, "run_times": {"this_property": ["HSE06 single point with band energies (6 atoms, 108 k-points, bands at 6 k-points): 11 s on 16 vCPUs (AMD EPYC).", "r²SCAN+SOC single point with band energies (6 atoms, 96 k-points, with a search for the band edges over many further k-points): 8 s on 16 vCPUs (AMD EPYC).", "Together these used 5.1 vCPU-minutes.", "Of these, the runs added for a study of the band edges with spin–orbit coupling (methods run: r²SCAN+SOC) used 2.1 vCPU-minutes.", "A calculation may also rest on runs that weren't added for it."]}}